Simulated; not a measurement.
{"formula": "Na2Ti2Sb2O", "space_group": "I4/mmm", "property": "magnetic moments under pressure", "method": {"name": "r²SCAN, from cells of slightly less and more volume with the shape and atoms relaxed, at 0 K", "program": "dft", "known_error": "In our tests of r²SCAN on three strongly magnetic metals, the net moment's fall with pressure was within 12% of the measured one in two of them, but three times too small in YFe₂, and in 29 crystals whose d ln m/d ln V was 1 or more, another meta-GGA found no magnetic order in half, and typically differed by a factor of two in the rest."}, "notes": ["The values leave out spin–orbit coupling.", "The remaining notes are on the crystal's structure and ground state.", "r²SCAN can give a metal moments that are too large, or that the real one lacks, and can choose the wrong order."], "caution": "Some of these results are doubtful; see the notes after them.", "structure": {"cell": {"a": 4.168, "c": 16.51}, "sites": [["Na", "4e", 0, 0, 0.181], ["Ti", "4c", 0, 0.5, 0], ["Sb", "4e", 0, 0, 0.3788], ["O", "2a", 0, 0, 0]], "relaxed_in": "r²SCAN", "starting_structure": "a measured one from the Crystallography Open Database"}, "values": {"log_moment_slope_with_log_volume": 0.88, "hydrostatic_bulk_modulus_GPa": 51.2}, "ground_state": {"method": "r²SCAN", "program": "dft", "energy_above_hull_meV_per_atom": 0, "magnetic_order": "antiferromagnetic"}, "notes_on_the_results": {"notes": ["With 2% less and more volume (steps of 0.02 in ln V), and the shape and atoms relaxed, in the same magnetic order, the pressure changes by +1.09 and −0.96 GPa, which is a bulk modulus of 51.2 GPa. Each 1% of volume changes a by 0.18% and c by 0.63%.", "The integral of the spin density's size, which is 0.27 μB per atom, changes by −1.79% when squeezed and by +1.72% when stretched, so d ln m/d ln V is 0.88.", "Its elastic constants didn't settle whether the structure is mechanically stable, and these results are for it with its symmetry kept.", "The remaining notes are on the crystal's structure and ground state.", "In its magnetic order, a distortion shifts atoms by up to 0.03 Å, which is averaged out in the structure that is given.", "The ground state's bands, in r²SCAN, touch or overlap only slightly, and that functional can close a real gap."]}, "run_times": {"this_property": ["r²SCAN relaxation in a fixed cell, 7 runs (28 atoms, 144 k-points, spin-polarised): from 59 s (3 steps) to 1.9 min (4 steps) on 16 vCPUs (AMD EPYC), summing to 9.7 min."]}}